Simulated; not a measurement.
{"formula": "Ag2BeSnTe4", "space_group": "I-42m", "property": "plasma frequency and Fermi velocity", "method": {"name": "r²SCAN+rVV10", "program": "The DFT code and BoltzTraP2 26.3.1", "known_error": "In our tests on 28 metals, its plasma frequencies missed the measured ones by 13% in the median and were mostly too high, most of all in the magnets Fe and FeSn, at 1.7 and 2.6 times the measured."}, "notes": ["BoltzTraP2 interpolated the bands from 556 irreducible k-points. The sums over the Fermi surface are at 300 K, without spin–orbit coupling. The plasma frequency is Drude's, unscreened. All electrons are taken to have one mean free path λ, which isn't calculated. Correlations that make electrons heavier are left out.", "The remaining notes are on the crystal's structure and ground state.", "r²SCAN+rVV10 puts Cu's and Ag's filled d levels too high, so such a compound's gap is typically 0.6 to 1.1 eV too narrow, and can close."], "caution": "Some of these results are doubtful; see the notes after them.", "structure": {"cell": {"a": 6.048, "c": 13.03}, "sites": [["Ag", "4d", 0, 0.5, 0.25], ["Be", "2a", 0, 0, 0], ["Sn", "2b", 0, 0, 0.5], ["Te", "8i", 0.2259, 0.2259, 0.1181]], "relaxed_in": "r²SCAN+rVV10", "starting_structure": "a calculated one, made by putting other elements into a structure from the Materials Project or the Crystallography Open Database and relaxing it with the learned potential PET-OMat"}, "values": {"plasma_frequency_eV": 0.6, "rms_fermi_velocity_1e5_m_per_s": 2.77, "resistivity_times_mean_free_path_1e-16_ohm_m2": 406, "lowest_plasma_frequency_eV": 0.47, "highest_plasma_frequency_eV": 0.65, "resistivity_times_mean_free_path_along_best_axis_1e-16_ohm_m2": 365, "resistivity_times_mean_free_path_along_worst_axis_1e-16_ohm_m2": 520}, "ground_state": {"method": "r²SCAN+rVV10", "program": "dft", "energy_above_hull_meV_per_atom": 59, "magnetic_order": "none"}, "notes_on_the_results": {"notes": ["The plasma frequency is 0.65 eV in the ab plane and 0.47 along c, with a root mean square of 0.60.", "The resistivity times λ is 365 × 10⁻¹⁶ Ω m² in the ab plane and 520 along c, with a harmonic mean of 406.", "In this method it has few carriers, whose number rests on a slight overlap of the bands, so these figures are only rough."]}, "run_times": {"this_property": ["r²SCAN+rVV10 single point with band energies (8 atoms, 200 k-points, bands at 46 k-points): 45 s on 4 vCPUs (Intel Xeon).", "r²SCAN+rVV10 single point with band energies, 6 runs (8 atoms, 200 k-points): from 11 s (bands at 89 k-points) to 63 s (bands at 556 k-points) on 16 vCPUs, summing to 3.6 min.", "BoltzTraP2, band interpolation and Boltzmann transport, 4 runs (8 atoms, 3 bands): from 2 s (46 irreducible k-points) to 3 s (556 irreducible k-points) on 4 vCPUs (Intel Xeon), summing to 10 s.", "Together these used 61 vCPU-minutes."]}}